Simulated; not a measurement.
{"formula": "GaVSe3", "space_group": "P2_1/m", "property": "Bader charges", "method": {"name": "r²SCAN+rVV10, with Bader's analysis of the density", "program": "our DFT code", "known_error": "In our tests on over 100 crystals, our DFT code's and VASP's mean charges of an element differed by 0.01 e in the median, and by about 0.3 e at most, in perchlorates, where our DFT code's match a calculation with all the electrons."}, "notes": ["Sites are numbered by element in the order of the structure's list, and are given only where an element's atoms differ by 0.05 e or more.", "A Bader charge is not an oxidation state: in a salt it's usually smaller, and in an alloy it also counts how the atoms share the space.", "Our own script averages the atoms' charges, and gives any maximum of the density on a bond between two like atoms of a non-metal or metalloid to those atoms.", "The remaining notes are on the crystal's structure and ground state.", "Without a U, the gap in r²SCAN+rVV10 of a compound with moments on an open d shell can be several times too narrow.", "r²SCAN+rVV10 can choose the wrong magnetic order, or give one to a crystal that really has none."], "caution": "The crystal's structure or ground state is in some doubt; see the notes after the results.", "values": {"mean_charges_e": {"Ga": 1.07, "V": 1.37, "Se": -0.81}, "charges_of_unlike_sites_e": {"Se1": -0.72, "Se2": -0.78, "Se3": -0.93}, "mean_basin_volumes_Å3": {"Ga": 14.4, "V": 10.8, "Se": 30.0}}, "structure": {"cell": {"a": 6.265, "b": 3.747, "c": 9.885, "beta": 96.38}, "sites": [["Ga", "2e", 0.0127, 0.25, 0.2729], ["V", "2e", 0.4714, 0.25, 0.863], ["Se", "2e", 0.1694, 0.25, 0.6437], ["Se", "2e", 0.3857, 0.25, 0.2811], ["Se", "2e", 0.7633, 0.25, 0.0454]], "relaxed_in": "r²SCAN+rVV10", "starting_structure": "a calculated one from the Alexandria database"}, "ground_state": {"method": "r²SCAN+rVV10", "program": "our DFT code", "energy_above_hull_meV_per_atom": 74, "magnetic_order": "antiferromagnetic"}, "notes_on_the_results": {"notes": ["The remaining notes are on the crystal's structure and ground state.", "Another structure of this formula, one built by analogy with a form of GaCrSe₃, in space group Pnma, lies 42 meV per atom below the crystal."]}, "run_times": {"this_property": ["Our DFT code, r²SCAN+rVV10 single point with Bader charges (20 atoms, 96 k-points, spin-polarised): 57 s on 16 vCPUs (AMD EPYC)."]}}